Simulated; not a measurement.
{"formula": "Hf5C4O", "space_group": "C2/m", "property": "optical response and colour of a metal", "method": {"name": "r²SCAN", "program": "dft", "known_error": "In our tests on 21 metals, its reflectance near 633 nm missed the measured one by 4 percentage points in the median, but by 19 to 28 in copper, TiN and AuAl₂, and in an earlier test by 38 in VN."}, "notes": ["The spectrum is that of independent particles, without local fields or spin–orbit coupling. The free electrons' damping isn't calculated, but taken as 0.1 eV. The transitions between bands are smeared by 0.1 eV, and their lifetimes, which would smooth peaks and dips, are left out.", "A reflectance is a flat surface's at normal incidence, and the colour is that of its mirror reflection in daylight. They and ε are means over polarisations. The film is free-standing and has that mean ε, and the sunlight is AM1.5G. The sphere is far smaller than the wavelength, and a value for a range is a mean over photon energy.", "The lowest plasmon is taken as the first energy at which ε₁ rises through zero with an ε₂ under 2, or under 5 if that zero is sharp. The strongest peak of energy loss can lie far higher. Over 8 eV ε₁ often grazes zero, so the plasmon can be many eV wide, and another zero could have counted. Its energy hasn't been tested against measurement."], "structure": {"cell": {"a": 10.836, "b": 3.27, "c": 8.021, "beta": 119.44}, "sites": [["Hf", "2a", 0, 0, 0], ["Hf", "4i", 0.2038, 0, 0.8078], ["Hf", "4i", 0.396, 0, 0.6083], ["C", "4i", 0.2016, 0, 0.3049], ["C", "4i", 0.4002, 0, 0.1036], ["O", "2c", 0, 0, 0.5]], "relaxed_in": "r²SCAN", "starting_structure": "a calculated one from the Alexandria database"}, "values": {"unscreened_plasma_energy_of_free_electrons_eV": 5.13, "least_unscreened_plasma_energy_over_polarisations_eV": 4.42, "polarisation_of_plasmon_and_onset": "in the direction in which the crystal conducts best", "lowest_plasmon_eV": 21.05, "interband_onset_eV": null, "reflectance_percent": {"450 nm": 31, "550 nm": 29, "633 nm": 32, "650 nm": 33}, "permittivity_at_633_nm": {"ε1": 1.7, "ε2": 7.0}, "interband_ε2": {"0.5 eV": 26, "0.75 eV": 7.4, "1 eV": 3.3, "1.25 eV": 5.7, "1.5 eV": 9.6, "2 eV": 6.6, "3 eV": 8.4, "5 eV": 8.2}, "colour_CIELAB": {"L*": 62, "a*": 3, "b*": -2, "C*": 3}, "sunlight_absorbed_by_an_opaque_piece_percent": 51, "daylight_through_a_10_nm_film_percent": 51, "width_of_hyperbolic_range_eV": 0.1, "absorption_of_a_small_sphere_in_water_um2_per_um3": {"400 to 700 nm": 17, "700 to 1350 nm": 14}, "mean_interband_ε2_from_800_to_2500_nm": 8.2}, "ground_state": {"method": "r²SCAN", "program": "dft", "energy_above_hull_meV_per_atom": 15, "magnetic_order": "none"}, "notes_on_the_results": {"notes": ["The free electrons' plasma energy is 5.13 eV (5.6 at 3° from a, 5.3 along b and 4.4 nearly perpendicular to the ab plane). The plasmon is given for light polarised in the direction in which the crystal conducts best. That polarisation's ε₁ first rises through zero at 1.75 eV, but with an ε₂ of 5.3 that is too damped to count as a plasmon. The lowest zero that is sharp, or has little loss, is the plasmon at 21.05 eV.", "Up to 8 eV, the mean ε₂ of the transitions between bands has local peaks of 9.7 at 1.5 eV and 8.5 at 6.2 eV. For light polarised in the direction in which the crystal conducts best, the ε₂ of the transitions between bands is already over 1 at 0.3 eV, the lowest energy that is looked at, so no onset is given. A clear window, in which it stays under 1 just above the plasmon, is looked for only where the plasmon lies under 5 eV.", "At 633 nm, by axis, ε is −0.69 + 9.2i at 56° from a, 2.8 + 6.4i along b and 2.9 + 5.6i at 27° from c. Depending on the polarisation, the reflectance runs from 25 to 42%, a contrast of 17 points.", "Between 0.5 and 5 eV, a small sphere of it in water absorbs with its most prominent peak at 1.50 eV, where its cross-section for each volume is 24 μm² per μm³ and ε is −4.0 + 4.6i for the polarisation that absorbs most. By 5 eV that cross-section has risen further, to 35. The sphere's plasmon needs ε₁ near −3.5 and a small ε₂.", "From 1.14 eV to 1.24 eV the crystal is hyperbolic: ε₁ is negative for one polarisation and positive for another, and in both larger in size than ε₂. The loss matters least at 1.18 eV, where ε is −13 + 4.1i along b and 8.6 + 7.2i at 43° from c. Its lower end is set by the positive ε₁, and just beyond it ε is 4.7 + 5.0i at 42° from c. Its upper end is set by the positive ε₁, and just beyond it ε is 12 + 13i at 43° from c."]}, "run_times": {"this_property": ["r²SCAN single point with independent-particle optics (10 atoms, 525 k-points, 65 empty bands): 28 min on 16 vCPUs (AMD EPYC)."]}}